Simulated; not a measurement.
{"material": "amorphous Al₀.₆Si₀.₄O₁.₂₄N₀.₃₁ on GaN", "family": "amorphous insulators on GaN and silicon carbide", "design": {"channel": "GaN", "host": "Al", "guest": "Si", "share": 0.4, "nitrogen": 0.2}, "what": "one cell of amorphous Al₀.₆Si₀.₄O₁.₂₄N₀.₃₁", "formula": "Al29N15O59Si19", "method": "Quenched from the melt with the learned potential PET-MAD, which also gave the vibrations, and relaxed with its cell in r²SCAN (our DFT code). The gap with vibrations is from one snapshot, so its difference from the gap at rest is noisy. A gap is at Γ. It passes over one filled level for every 20 anions, and up to as many empty ones that are spread over fewer than ten atoms. The optical permittivity is from r²SCAN in VASP.", "check_against_measurements": {"summary": "Barriers for holes were compared with 18 photoemission values from three groups, mostly of simple oxides on GaN. A change of insulator within one group's values was 0.63 eV off, against 1.03 eV for predicting no change, but among the metal oxides alone it was hardly better than predicting no change. Barriers for electrons failed the same check (1.6 eV off, no better than no change), and oxynitrides, the interface's own dipole and the other properties are unchecked.", "properties": {"barrier for holes": {"bar": "missed, with an error in a change of 0.63 eV, where 0.5 was allowed and predicting no change gives 1.03", "least_change_taken_as_resolved": "0.65 eV"}}, "failed": {"barrier for electrons": "an error in a change of 1.63 eV, against a bar of 0.50 and 1.60 for predicting no change"}}, "known_limit": "Against 12 measured cases on GaN and SiC, ten of this method's conduction edges were within about 0.8 eV, as often high as low. MgO's was about 3 eV too low, and that of an oxide of Al and Ti 1.5 eV too high. So a change in the barrier for electrons between insulators was no better than predicting none.", "caveats": ["By our own rule, a cell is partly crystallised if its cations' strongest Bragg peak is over half a perfect crystal's. Glassy ones have 0.15 to 0.4 of it, and some lie between.", "The hybrid's gaps of these glasses can miss those of real films by about 2 eV either way. Silica's is 9.9 eV against a measured 8.9 (Afanas'ev and Stesmans, 2000), and MgO's barriers on GaN are 2.3 eV for holes and 0.1 for electrons, against a measured 1.2 and 2.8 (Supardan and colleagues, 2019)."], "quench_ps": 13.8, "partly_crystallised": false, "density_g_cm3": 2.531, "optical_permittivity_zz": 2.605, "gap_ev": {"r2scan": 4.026, "hse06": 5.064, "dielectric_dependent_pbe0": 7.076, "dielectric_dependent_pbe0_with_vibrations": 6.684}, "cations": {"Al": {"anions_around": 4.172, "median_bond_angstrom": 1.829}, "Si": {"anions_around": 3.947, "median_bond_angstrom": 1.653}}, "largest_force_left_ev_angstrom": 0.017, "structure_from_learned_potential": {"lattice_angstrom": [[11.786, 0.0, 0.0], [0.0, 11.786, 0.0], [0.0, 0.0, 11.786]], "sites_fractional": [["O", 0.8033, 0.375, 0.5206], ["Si", 0.0954, 0.1734, 0.6496], ["O", 0.677, 0.5579, 0.632], ["Si", 0.324, 0.2323, 0.7625], ["Si", 0.7332, 0.0267, 0.6014], ["Al", 0.5226, 0.155, 0.5794], ["Al", 0.0517, 0.6204, 0.5756], ["O", 0.4236, 0.7534, 0.2503], ["N", 0.1598, 0.5042, 0.5532], ["O", 0.5703, 0.7889, 0.6439], ["Al", 0.3197, 0.4907, 0.0442], ["Al", 0.5671, 0.9048, 0.5539], ["Si", 0.2021, 0.7813, 0.6874], ["Si", 0.6705, 0.5372, 0.1024], ["O", 0.6308, 0.4196, 0.1605], ["O", 0.9254, 0.9259, 0.8385], ["Al", 0.047, 0.5112, 0.0102], ["O", 0.1873, 0.4878, 0.985], ["Al", 0.5334, 0.7766, 0.3465], ["O", 0.9585, 0.1813, 0.1435], ["O", 0.0527, 0.4113, 0.7691], ["Al", 0.81, 0.0878, 0.148], ["Al", 0.6995, 0.1609, 0.9599], ["O", 0.7776, 0.308, 0.2966], ["Al", 0.1295, 0.9231, 0.0212], ["Al", 0.955, 0.64, 0.7832], ["Al", 0.4828, 0.0902, 0.819], ["Si", 0.1796, 0.9155, 0.2879], ["O", 0.574, 0.6812, 0.4431], ["O", 0.5123, 0.4714, 0.806], ["O", 0.3782, 0.3631, 0.0732], ["O", 0.7441, 0.7838, 0.0411], ["Al", 0.3531, 0.8587, 0.9005], ["O", 0.8056, 0.9261, 0.6589], ["O", 0.9487, 0.2979, 0.9406], ["N", 0.4275, 0.5513, 0.5997], ["O", 0.5432, 0.6974, 0.8391], ["Al", 0.8741, 0.3743, 0.3844], ["O", 0.0721, 0.7923, 0.0414], ["N", 0.2785, 0.9789, 0.3725], ["N", 0.9431, 0.5785, 0.9232], ["O", 0.5939, 0.17, 0.8648], ["Al", 0.1032, 0.3786, 0.4799], ["Al", 0.446, 0.6868, 0.0966], ["Si", 0.9842, 0.8011, 0.381], ["Si", 0.4224, 0.4641, 0.7062], ["O", 0.3235, 0.6023, 0.1525], ["Si", 0.4186, 0.0079, 0.376], ["O", 0.4536, 0.1122, 0.4567], ["O", 0.415, 0.8036, 0.0186], ["O", 0.0527, 0.5946, 0.1489], ["O", 0.4338, 0.1199, 0.0921], ["O", 0.4792, 0.8903, 0.4363], ["O", 0.6958, 0.9627, 0.4716], ["Al", 0.3547, 0.2279, 0.0358], ["O", 0.6735, 0.827, 0.2843], ["Si", 0.5439, 0.0901, 0.1612], ["Al", 0.5707, 0.8313, 0.7902], ["Si", 0.6875, 0.2998, 0.1964], ["O", 0.4993, 0.0054, 0.2624], ["N", 0.7943, 0.5955, 0.1482], ["O", 0.2506, 0.96, 0.9431], ["N", 0.0739, 0.9108, 0.3851], ["O", 0.6964, 0.9023, 0.8522], ["O", 0.6142, 0.2716, 0.595], ["Al", 0.7191, 0.7269, 0.1751], ["O", 0.9544, 0.413, 0.1192], ["O", 0.9669, 0.7636, 0.2456], ["O", 0.8247, 0.1198, 0.8874], ["N", 0.5951, 0.0303, 0.6427], ["O", 0.4657, 0.9368, 0.8278], ["O", 0.803, 0.018, 0.2777], ["Si", 0.8179, 0.8606, 0.7816], ["O", 0.2553, 0.7148, 0.5819], ["N", 0.8234, 0.7236, 0.8012], ["O", 0.207, 0.1885, 0.0478], ["Al", 0.8038, 0.6483, 0.9464], ["Al", 0.5662, 0.6376, 0.582], ["O", 0.2757, 0.7802, 0.8014], ["O", 0.8632, 0.9833, 0.0443], ["Al", 0.1633, 0.9661, 0.5008], ["O", 0.1957, 0.1638, 0.754], ["O", 0.8551, 0.837, 0.4125], ["N", 0.767, 0.246, 0.0821], ["O", 0.4424, 0.5719, 0.9875], ["O", 0.9072, 0.5112, 0.3499], ["Al", 0.1693, 0.4145, 0.6864], ["Al", 0.2954, 0.5895, 0.5211], ["O", 0.4177, 0.1637, 0.6861], ["Si", 0.0742, 0.7308, 0.1629], ["Al", 0.9207, 0.5366, 0.2091], ["Al", 0.0901, 0.1218, 0.1059], ["Al", 0.2085, 0.1046, 0.9104], ["N", 0.1953, 0.7759, 0.2346], ["O", 0.9287, 0.5634, 0.6463], ["N", 0.3156, 0.3726, 0.7297], ["Si", 0.3024, 0.6822, 0.2644], ["Al", 0.944, 0.315, 0.7943], ["O", 0.1405, 0.9883, 0.1674], ["N", 0.6583, 0.0447, 0.0775], ["Al", 0.7218, 0.923, 0.0041], ["N", 0.6736, 0.5504, 0.9595], ["N", 0.3555, 0.1716, 0.8869], ["O", 0.5934, 0.2047, 0.2246], ["O", 0.0223, 0.6994, 0.4598], ["O", 0.0799, 0.7022, 0.7068], ["Al", 0.8013, 0.4899, 0.6306], ["Si", 0.7621, 0.9166, 0.3558], ["O", 0.9826, 0.1912, 0.7197], ["O", 0.5863, 0.6467, 0.1521], ["O", 0.1019, 0.0897, 0.5477], ["Si", 0.7496, 0.2774, 0.608], ["O", 0.7958, 0.1479, 0.5866], ["O", 0.1449, 0.2921, 0.593], ["Si", 0.924, 0.0328, 0.9237], ["Si", 0.5479, 0.5737, 0.8948], ["Si", 0.9067, 0.2934, 0.0683], ["O", 0.8068, 0.3487, 0.7193], ["O", 0.0079, 0.314, 0.3991], ["O", 0.299, 0.6084, 0.376], ["O", 0.1785, 0.9052, 0.6357], ["N", 0.0596, 0.0554, 0.9626]]}, "structure_after_r2scan": {"lattice_angstrom": [[11.731, -0.211, -0.137], [-0.211, 11.8, 0.142], [-0.137, 0.142, 11.715]], "sites_fractional": [["O", 0.7789, 0.3826, 0.5144], ["Si", 0.0908, 0.1824, 0.6356], ["O", 0.6754, 0.5661, 0.6198], ["Si", 0.3237, 0.233, 0.7564], ["Si", 0.7223, 0.0269, 0.5908], ["Al", 0.5147, 0.1486, 0.5767], ["Al", 0.0515, 0.6213, 0.5758], ["O", 0.43, 0.7531, 0.2501], ["N", 0.153, 0.5083, 0.5482], ["O", 0.5548, 0.784, 0.6646], ["Al", 0.3184, 0.4879, 0.0512], ["Al", 0.5611, 0.8813, 0.5506], ["Si", 0.2051, 0.7839, 0.6864], ["Si", 0.6755, 0.5299, 0.1191], ["O", 0.6258, 0.4053, 0.159], ["O", 0.9237, 0.9304, 0.8311], ["Al", 0.044, 0.5146, 0.0118], ["O", 0.1834, 0.487, 0.9934], ["Al", 0.5326, 0.8162, 0.3381], ["O", 0.9624, 0.1815, 0.1372], ["O", 0.061, 0.4118, 0.7615], ["Al", 0.8169, 0.0855, 0.1429], ["Al", 0.7001, 0.1527, 0.954], ["O", 0.7878, 0.3117, 0.2864], ["Al", 0.1223, 0.9246, 0.0167], ["Al", 0.9529, 0.6456, 0.7799], ["Al", 0.4742, 0.0912, 0.822], ["Si", 0.177, 0.9177, 0.2851], ["O", 0.5823, 0.7451, 0.4636], ["O", 0.5199, 0.485, 0.8064], ["O", 0.376, 0.3608, 0.0815], ["O", 0.7611, 0.7716, 0.0491], ["Al", 0.3476, 0.8602, 0.908], ["O", 0.7954, 0.9284, 0.653], ["O", 0.9499, 0.3034, 0.9343], ["N", 0.4298, 0.5579, 0.5943], ["O", 0.558, 0.7046, 0.8689], ["Al", 0.8696, 0.3495, 0.4004], ["O", 0.0659, 0.7915, 0.0376], ["N", 0.273, 0.9952, 0.3629], ["N", 0.9421, 0.5832, 0.922], ["O", 0.5935, 0.1677, 0.8589], ["Al", 0.0756, 0.3891, 0.4719], ["Al", 0.4524, 0.6832, 0.1004], ["Si", 0.9818, 0.7986, 0.3794], ["Si", 0.43, 0.47, 0.7036], ["O", 0.3238, 0.6029, 0.1544], ["Si", 0.4143, 0.0182, 0.3735], ["O", 0.454, 0.1289, 0.4416], ["O", 0.4143, 0.8014, 0.0242], ["O", 0.051, 0.5952, 0.1541], ["O", 0.4417, 0.1186, 0.0917], ["O", 0.4595, 0.9025, 0.441], ["O", 0.697, 0.9675, 0.4591], ["Al", 0.3595, 0.2268, 0.037], ["O", 0.6796, 0.8335, 0.2754], ["Si", 0.5511, 0.0772, 0.1586], ["Al", 0.5642, 0.8355, 0.8032], ["Si", 0.6917, 0.2907, 0.1906], ["O", 0.5021, 0.9904, 0.2629], ["N", 0.7936, 0.5778, 0.1951], ["O", 0.2467, 0.9609, 0.9426], ["N", 0.0762, 0.9059, 0.3855], ["O", 0.6988, 0.9007, 0.8564], ["O", 0.6023, 0.2703, 0.6039], ["Al", 0.7321, 0.7181, 0.1886], ["O", 0.9549, 0.4116, 0.1164], ["O", 0.9633, 0.7672, 0.2415], ["O", 0.8244, 0.1215, 0.8812], ["N", 0.5855, 0.019, 0.6283], ["O", 0.4624, 0.9394, 0.8367], ["O", 0.8203, 0.0205, 0.2759], ["Si", 0.8131, 0.8626, 0.7764], ["O", 0.2555, 0.7142, 0.585], ["N", 0.8214, 0.7256, 0.7951], ["O", 0.2123, 0.1853, 0.0473], ["Al", 0.8046, 0.6512, 0.9388], ["Al", 0.5652, 0.6511, 0.585], ["O", 0.2753, 0.7791, 0.8052], ["O", 0.8669, 0.9831, 0.04], ["Al", 0.1649, 0.9729, 0.4976], ["O", 0.192, 0.1695, 0.7489], ["O", 0.8549, 0.8342, 0.4131], ["N", 0.7681, 0.2405, 0.0762], ["O", 0.4456, 0.5665, 0.995], ["O", 0.9722, 0.4613, 0.3591], ["Al", 0.1749, 0.413, 0.6758], ["Al", 0.291, 0.5926, 0.5204], ["O", 0.4107, 0.1568, 0.6837], ["Si", 0.0704, 0.7325, 0.1624], ["Al", 0.9328, 0.5186, 0.223], ["Al", 0.0911, 0.1215, 0.1001], ["Al", 0.2076, 0.1075, 0.9057], ["N", 0.196, 0.7794, 0.2319], ["O", 0.9248, 0.5653, 0.6455], ["N", 0.3234, 0.3746, 0.7252], ["Si", 0.3032, 0.6863, 0.2618], ["Al", 0.9484, 0.3169, 0.7857], ["O", 0.1311, 0.9864, 0.163], ["N", 0.6616, 0.032, 0.0755], ["Al", 0.729, 0.9103, 0.0092], ["N", 0.6821, 0.5468, 0.9745], ["N", 0.3561, 0.1759, 0.8856], ["O", 0.6079, 0.186, 0.2277], ["O", 0.0118, 0.6886, 0.4521], ["O", 0.0776, 0.709, 0.7025], ["Al", 0.7946, 0.4926, 0.6267], ["Si", 0.7694, 0.9202, 0.3535], ["O", 0.9809, 0.196, 0.7107], ["O", 0.5931, 0.6411, 0.1585], ["O", 0.0986, 0.0879, 0.546], ["Si", 0.7382, 0.2793, 0.6087], ["O", 0.7827, 0.1531, 0.5814], ["O", 0.1542, 0.2972, 0.5795], ["Si", 0.9229, 0.0353, 0.9158], ["Si", 0.5552, 0.5745, 0.9087], ["Si", 0.9079, 0.2929, 0.0612], ["O", 0.8056, 0.3515, 0.7149], ["O", 0.9763, 0.2778, 0.4663], ["O", 0.2981, 0.6135, 0.3757], ["O", 0.1918, 0.9085, 0.6315], ["N", 0.0593, 0.0593, 0.956]]}, "run_times": ["r²SCAN and HSE06 on the channel's crystal in our DFT code (4 atoms): 11 s on 16 vCPUs (Intel Xeon).", "melt, quench and vibrations of the glass with PET-MAD, 6 runs (122 atoms): 1,473 to 1,569 s each on 4 vCPUs (Intel Xeon).", "r²SCAN relaxation of the glass in our DFT code, 6 runs (122 atoms): 117 to 403 s each on 16 vCPUs (AMD EPYC, Intel Xeon).", "levels of the glass in our DFT code, once with HSE06 and twice with dielectric-dependent PBE0, 6 runs (122 atoms): 204 to 504 s each on 16 vCPUs (Intel Xeon).", "melt and quench of the insulator on the channel with PET-MAD, 10 runs (311 atoms): 795 to 2,153 s each on 16 vCPUs (AMD EPYC, Intel Xeon).", "r²SCAN relaxation of the stack in our DFT code, 10 runs (401 atoms): 369 to 894 s each on 16 vCPUs (AMD EPYC, Intel Xeon)."]}